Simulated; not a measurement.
{"formula": "Mg2Cd3Se5", "space_group": "I-4m2", "property": "point defect", "of": {"defect": "Tb on Cd's site", "site": ["Cd", "4e", 0, 0, 0.1984]}, "method": {"name": "HSE06 supercell at one k-point, with the atoms held where r²SCAN+rVV10 left them after a search in PBEsol, and corrected for its size, with the 4f electrons of Tb held in the core, as many as Tb³⁺ has", "program": "VASP 6.6.1, with our DFT code for the band gap and the permittivities, and pydefect 0.10.1 for the correction", "known_error": "This sort of defect wasn't checked systematically, but donors' levels deeper than 0.1 eV were 0.3 eV from measured ones on average, and anion vacancies' 0.5 eV; any level at which the 4f shell of Tb gains or loses an electron is missing, and so is any charge that needs one."}, "notes": ["Only the nearest neighbours are listed, so longer bonds may be left out.", "A shallow level's depth isn't the hybrid's own, since the model takes its mass and permittivity from the study in r²SCAN.", "The remaining notes are on the crystal's structure and ground state.", "The gap in r²SCAN+rVV10 is typically 20 to 30% too narrow, by our tests."], "caution": "Some of these results are doubtful; see the notes after them.", "values": {"host_band_gap_eV": 2.25, "stable_charges": [1, 0], "transition_levels": [{"charges": "+1/0", "above_valence_band_eV": 2.22, "below_conduction_band_eV": 0.03, "kind": "shallow donor"}]}, "structure": {"cell": {"a": 4.272, "c": 30.034}, "sites": [["Mg", "4e", 0, 0, 0.4008], ["Cd", "2a", 0, 0, 0], ["Cd", "4e", 0, 0, 0.1984], ["Se", "2c", 0, 0.5, 0.25], ["Se", "4f", 0, 0.5, 0.0518], ["Se", "4f", 0, 0.5, 0.6466]], "relaxed_in": "r²SCAN+rVV10", "starting_structure": "a calculated one, made by putting other elements into a structure from the Materials Project or the Crystallography Open Database and relaxing it with the learned potential PET-OMat"}, "ground_state": {"method": "r²SCAN+rVV10", "program": "our DFT code", "energy_above_hull_meV_per_atom": 12, "magnetic_order": "none"}, "notes_on_the_results": {"notes": ["Charges from +1 to −1 were calculated, in a supercell of 50 atoms whose images lie 9.6 Å apart. There, at one mean-value k-point, away from Γ, VASP relaxed ten defect structures with PBEsol, and then, with r²SCAN+rVV10, the best at each charge that the defect held. A relaxation stops, often at its first step in the second functional, once it is predicted to gain under 4 meV more in the first or 8 meV in the second, and that gain is counted. One that runs out of steps may have up to 50 meV left. The size correction (after Kumagai and Oba) uses a static permittivity of 8.2 to 8.4 by axis. Of two sites it is on the one that is lowest at a charge of +1, by 0.03 eV in PBEsol. Its other charges were started only there, and on another site its levels may differ.", "VASP then ran HSE06 on two of the defect's structures and on the perfect cell, with the atoms held. Those are the states that were stable in r²SCAN or might become so, and the hybrid hasn't tested any other charge. The valence-band top is the perfect cell's highest level, moved by r²SCAN's step from its k-point to the true top, and the gap of 2.3 eV is HSE06's by our DFT code.", "As the Fermi level rises through the gap, the defect's charge goes from +1 to 0. (+1/0) is shallow: no deeper state of its electron was found, and a hydrogen-like model with a calculated band mass of 0.16 free-electron masses binds it by roughly 0.032 eV. No negative state was found to be stable in the gap.", "Counting from the valence-band top, the study from r²SCAN+rVV10's energies, in the same gap, has (+1/0) shallow, about 0.032 eV from the conduction-band bottom by a hydrogen-like model.", "At a charge of +1, it has 4 Se at 2.73 Å, where Cd had 4 Se at 2.64 Å.", "The 4f electrons of Tb are held in the core, so any band edge, level or trapping that they would bring is left out. At a charge of −1 the extra electrons spread widely from each of the search's usual starting structures that settled in PBEsol, whose conduction band lies too low. So three distorted starting structures were relaxed again at a k-point where that band lies 0.79 eV higher. The lowest structure that kept those electrons localised was relaxed in r²SCAN+rVV10 at the usual k-point, and kept them there too."]}, "run_times": {"this_property": ["Our DFT code, r²SCAN single point, 2 runs (10 atoms): 13 s (49 k-points) and 19 s (144 k-points) on 4 vCPUs (AMD EPYC).", "Our DFT code, r²SCAN single point with band energies, 2 runs (10 atoms, 49 k-points): 12 s (bands at 3 k-points) and 20 s (bands at 33 k-points) on 4 vCPUs (AMD EPYC).", "Our DFT code, HSE06 single point (10 atoms, 49 k-points): 53 s on 16 vCPUs (AMD EPYC).", "Our DFT code, r²SCAN single point with band energies (10 atoms, 81 k-points, bands at 4 k-points): 10 s on 4 vCPUs (Intel Xeon 6975P-C).", "Our DFT code, r²SCAN DFPT Γ-point phonons, permittivity and Born charges with their ground state (10 atoms, 81 k-points, further k-points of its own for the field's response): 3.2 min on 4 vCPUs (Intel Xeon 6975P-C).", "pydefect, finite-size charge corrections, 11 runs: 2 to 3 s each on 4 vCPUs (AMD EPYC), summing to 23 s.", "Its runs, timed or not, include those on the perfect crystal, and the semilocal search for the defect's structures."]}}